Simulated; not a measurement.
{"formula": "CaFeZr2N4", "space_group": "Cmcm", "property": "magnetic ground state among collinear orders", "method": {"name": "r²SCAN", "program": "dft", "known_error": "On metals of V to Ni other than oxides and halides in our tests, it told rightly whether a magnet has a net moment or is an antiferromagnet in 82 of 96, made strong magnets' net moments 14% too large on average, and gave moments to 13 of 22 that have no magnetic order. Its competing phases and elements may have used any of our builds. Put on one zero, their energies agreed within 0.13 meV per atom in nine of ten, but about one magnetic run in fifty ended in another state."}, "notes": ["The moments are spins alone, and a site's is that within a sphere whose radius is about 0.4 of its atom's shortest bond.", "A label such as N2 counts that element's sites, in the structure's order.", "Plain r²SCAN's moments in the antiferromagnetic metals that we tested were about right where the measured ones are large, but 1 to 2 μB too high where those are about 2 μB or less. Plain r²SCAN also gives moments, small or large, to many metals that have no magnetic order."], "caution": "Some of these results are doubtful; see the notes after them.", "structure": {"cell": {"a": 3.249, "b": 11.044, "c": 11.209}, "sites": [["Ca", "4c", 0, 0.1017, 0.25], ["Fe", "4c", 0, 0.8349, 0.25], ["Zr", "8f", 0, 0.3683, 0.0477], ["N", "4a", 0, 0, 0], ["N", "4c", 0, 0.4319, 0.25], ["N", "8f", 0, 0.2645, 0.612]], "relaxed_in": "r²SCAN", "starting_structure": "a calculated one from the Alexandria database"}, "values": {"magnetic_order": "antiferromagnetic", "kind_of_order_is_decided_in_this_method": true, "net_moment_μB_per_formula_unit": 0.0, "site_moments_μB": {"Fe": [2.77, -2.77], "N2": [0.04, -0.04], "N3": [0.11, -0.11]}, "list_of_orders": [{"order": "the ground state's order (spins opposed in all of the Fe–Fe pairs at 3.27 Å, half at 5.75 Å and none at 6.71 Å)", "energy_meV_per_magnetic_atom": -134}, {"order": "spins opposed in all of the Fe–Fe pairs at 3.27 Å, half at 5.75 Å and all at 6.71 Å", "energy_meV_per_magnetic_atom": -133}, {"order": "spins opposed in all of the Fe–Fe pairs at 3.27 Å, half at 5.75 Å and half at 6.71 Å", "energy_meV_per_magnetic_atom": -123}, {"order": "spins opposed in half of the Fe–Fe pairs at 3.27 Å, 1/4 at 5.75 Å and none at 6.71 Å", "energy_meV_per_magnetic_atom": -82}, {"order": "parallel spins", "energy_meV_per_magnetic_atom": 0}]}, "ground_state": {"method": "r²SCAN", "program": "dft", "energy_above_hull_meV_per_atom": 48}, "notes_on_the_results": {"notes": ["By their coarse meshes of k-points, the list's energies can be several meV off.", "Spins are opposed in all of the Fe–Fe pairs at 3.25 Å. The spins form (110) layers 1.0 to 2.1 Å apart, two up and two down.", "This is the lowest state found from 13 collinear starts. The list's distances and energies, per Fe, are from rougher runs with fewer k-points, on the structure relaxed from parallel spins. With the two compared states relaxed and with the full k-points, this state lies 178 meV per Fe below parallel spins. The list leaves out further states, from −81 up.", "In its magnetic order, a distortion shifts atoms by up to 0.03 Å, which is averaged out in the structure that is given. Before that averaging, Fe has 4 N (2 at 1.90, 1 at 1.92 and 1 at 1.98 Å).", "Without a U, r²SCAN may turn an insulating nitride with moments into a metal: in our tests HSE06 opened a gap of over 0.3 eV in 12 of 40 such metals."]}}